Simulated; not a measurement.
{"formula": "LaZn2Ge2", "space_group": "I4/mmm", "property": "electric field gradients and quadrupole couplings", "method": {"name": "r²SCAN", "program": "dft", "known_error": "In our tests on 74 crystals, 83 quadrupole couplings of various elements lay typically 10% from the measured ones, and within 25% four times in five, though small ones can be far off."}, "notes": ["The gradients are for atoms at rest. Vzz is the tensor's principal value of largest size. A coupling is the size of eQVzz/h, for the isotope's tabulated quadrupole moment Q (Stone, IAEA, INDC(NDS)-0833, 2021)."], "caution": "Some of these results are doubtful; see the notes after them.", "structure": {"cell": {"a": 4.204, "c": 11.233}, "sites": [["La", "2a", 0, 0, 0], ["Zn", "4d", 0, 0.5, 0.25], ["Ge", "4e", 0, 0, 0.3822]], "relaxed_in": "r²SCAN", "starting_structure": "a calculated one from the Alexandria database"}, "values": {"sites": {"La": {"Vzz_1e21_V_per_m2": 5.86, "asymmetry": 0.0, "Vzz_axis": "along c", "isotope": "139La", "quadrupole_coupling_size_MHz": 29.2, "highest_NQR_line_MHz": 6.26}, "Zn": {"Vzz_1e21_V_per_m2": -1.34, "asymmetry": 0.0, "isotope": "67Zn", "quadrupole_coupling_size_MHz": 3.96, "highest_NQR_line_MHz": 1.19}, "Ge": {"Vzz_1e21_V_per_m2": 10.2, "asymmetry": 0.0, "isotope": "73Ge", "quadrupole_coupling_size_MHz": 48.5, "highest_NQR_line_MHz": 8.08}}}, "ground_state": {"method": "r²SCAN", "program": "dft", "energy_above_hull_meV_per_atom": 22, "magnetic_order": "none"}, "notes_on_the_results": {"notes": ["At Zn and Ge, a coarser mesh of k-points may change the gradient by up to a quarter, or by 0.04 × 10²¹ V/m² where it is small."]}, "run_times": {"this_property": ["r²SCAN single point with electric field gradients, 2 runs (5 atoms): 17 s (1,944 k-points) and 30 s (4,000 k-points) on 4 vCPUs (AMD EPYC)."]}}